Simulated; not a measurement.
{"formula": "TiPdCu", "space_group": "I4mm", "property": "optical response and colour of a metal", "method": {"name": "r²SCAN", "program": "dft", "known_error": "In our tests on 21 metals, its reflectance near 633 nm missed the measured one by 4 percentage points in the median, but by 19 to 28 in copper, TiN and AuAl₂, and in an earlier test by 38 in VN."}, "notes": ["The spectrum is that of independent particles, without local fields or spin–orbit coupling. The free electrons' damping isn't calculated, but taken as 0.1 eV. The transitions between bands are smeared by 0.1 eV, and their lifetimes, which would smooth peaks and dips, are left out.", "A reflectance is a flat surface's at normal incidence, and the colour is that of its mirror reflection in daylight. They and ε are means over polarisations. The film is free-standing and has that mean ε, and the sunlight is AM1.5G. The sphere is far smaller than the wavelength, and a value for a range is a mean over photon energy. The dip is the lowest clear local minimum from 390 to 750 nm, and its place is only rough.", "r²SCAN puts the filled d bands of Cu too high, so any transitions from them begin too low, in a true metal by some tenths of an eV.", "The lowest plasmon is taken as the first energy at which ε₁ rises through zero with an ε₂ under 2, or under 5 if that zero is sharp. The strongest peak of energy loss can lie far higher. Over 8 eV ε₁ often grazes zero, so the plasmon can be many eV wide, and another zero could have counted. Its energy hasn't been tested against measurement."], "caution": "The crystal's structure or ground state is in some doubt; see the notes after the results.", "values": {"unscreened_plasma_energy_of_free_electrons_eV": 3.68, "least_unscreened_plasma_energy_over_polarisations_eV": 3.14, "polarisation_of_plasmon_and_onset": "across c", "lowest_plasmon_eV": 11.95, "interband_onset_eV": 0.41, "reflectance_percent": {"450 nm": 49, "550 nm": 44, "633 nm": 46, "650 nm": 46}, "permittivity_at_633_nm": {"ε1": 8.5, "ε2": 16}, "dip_in_reflectance": {"wavelength_nm": 530, "reflectance_percent": 43}, "interband_ε2": {"0.5 eV": 3.9, "0.75 eV": 22, "1 eV": 20, "1.25 eV": 20, "1.5 eV": 28, "2 eV": 17, "3 eV": 23, "5 eV": 9.2}, "colour_CIELAB": {"L*": 73, "a*": 4, "b*": -4, "C*": 5}, "sunlight_absorbed_by_an_opaque_piece_percent": 50, "daylight_through_a_10_nm_film_percent": 26, "width_of_hyperbolic_range_eV": 0.0, "absorption_of_a_small_sphere_in_water_um2_per_um3": {"400 to 700 nm": 9.6, "700 to 1350 nm": 4.4}, "mean_interband_ε2_from_800_to_2500_nm": 20}, "structure": {"cell": {"a": 3.236, "c": 8.136}, "sites": [["Ti", "2a", 0, 0, 0], ["Pd", "2a", 0, 0, 0.3342], ["Cu", "2a", 0, 0, 0.6641]], "relaxed_in": "r²SCAN", "starting_structure": "a guess, made by putting other elements into another crystal's structure, and relaxing or resizing it with learned potentials"}, "ground_state": {"method": "r²SCAN", "program": "dft", "energy_above_hull_meV_per_atom": 13, "magnetic_order": "none"}, "notes_on_the_results": {"notes": ["The free electrons' plasma energy is 3.68 eV (3.9 across c and 3.1 along c). The plasmon is given for light polarised across c, where the crystal conducts best. That polarisation's ε₁ first rises through zero at 0.59 eV, but with an ε₂ of 16 that is too damped to count as a plasmon. The lowest zero that is sharp, or has little loss, is the plasmon at 11.95 eV.", "Up to 8 eV, the mean ε₂ of the transitions between bands has local peaks of 26 at 0.9 eV, 29 at 1.5 eV and 24 at 3.8 eV. For light polarised across c, the ε₂ of the transitions between bands first reaches 1 at 0.41 eV. A clear window, in which it stays under 1 just above the plasmon, is looked for only where the plasmon lies under 5 eV.", "At 633 nm, depending on the polarisation, it reflects 44% across c and 50% along c, a contrast of 6 points.", "Between 0.5 and 5 eV, a small sphere of it in water absorbs with its most prominent peak at 2.24 eV, where its cross-section for each volume is 10 μm² per μm³ and ε is 7.7 + 13i. By 5 eV that cross-section has risen further, to 58. The sphere's plasmon needs ε₁ near −3.5 and a small ε₂.", "From 3.73 eV to 3.87 eV, ε₁ is negative for one polarisation and positive for another, and that is the widest of several such stretches. But to count as hyperbolic it has to be larger in size than ε₂ in both, and no such range is 0.05 eV wide. Within that stretch it comes nearest at 3.82 eV, where ε is −2.3 + 21i across c and 3.3 + 29i along c.", "The remaining notes are on the crystal's structure and ground state.", "The crystal lies 13 meV per atom above another structure of this formula, one built by analogy with a form of TiPdSi, in space group Pnma."]}, "run_times": {"this_property": ["r²SCAN single point with independent-particle optics (3 atoms, 1,600 k-points, 24 empty bands): 2.8 min on 4 vCPUs (AMD EPYC)."]}}